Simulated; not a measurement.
{"title": "Diffusion of Ti through RhSi, by Rh vacancies", "series": ["Guests in RhSi, on the Rh site", "Ti in silicides, on a metal's site"], "method": "Plane-wave PAW DFT in our DFT code, in a neutral periodic cell of the ideal crystal, of fixed size, at 0 K, with no zero-point energy or spin–orbit coupling. The learned potential PET-OMat-S 1.0 proposed starting structures, and gives none of the values. r²SCAN relaxed them with quicker settings: a 2×2×2 k-mesh, a smearing of 0.2 eV, coarser grids, larger cores for a host's late metals, and plane waves that fade out around 390 eV. r²SCAN's energies are single points at those structures, on a 6×6×5 mesh (interpolated from a coarser one) with that cutoff at 450 eV and a search for lower electronic and magnetic states, and are extrapolated from a smearing of 0.1 eV to none. PBEsol, RPBE and optB86b-vdW gave single points on the coarse mesh, with spin only where r²SCAN has moments and with those structures stretched to each one's own lattice, and take r²SCAN's correction for the mesh.", "search": "The potential found 20 forms and tried 98 paths between them. r²SCAN then made 20 relaxations, screened the saddles that could matter by single points, and made 22 climbing-image elastic bands, from bent starts. No saddle's vibrations were calculated. The search allows one vacancy, within 5.2 Å of the guest, and at most one host atom on a wrong site, so it leaves out clusters of vacancies. This is diffusion through the perfect lattice, while in a real film grain boundaries are often much faster.", "definitions": "The migration barrier is the highest saddle of the lowest path found on which the guest can travel without end, over the defect's lowest form. The pair has to travel as a whole, so the vacancy must also get round the guest, or leave it and come back. A binding energy is positive where the two attract. The activation energies are the highest saddle over the lone guest on its site, with and without the cost of making the vacancy, and hold at low temperature while few guests are paired. But where a vacancy costs less than the binding energy, most guests on these sites are paired in equilibrium, so the one with equilibrium vacancies counts from the pair, and equals the migration barrier. Clusters aren't allowed for. A guest that prefers another sort of site has to pay that difference too. A removed host atom goes to a reservoir at either of two limits. Each is where the host meets that pure element (face-centred cubic Rh; diamond-cubic Si) or, if that comes first, where the other element's vacancies cost nothing. Each method has its own limits, which are named as in r²SCAN. These are outer bounds, which ignore antisites, the host's other compounds and any that the guest would form. A relaxation volume is by how much the defect would swell the crystal at a fixed shape (which the bulk modulus also assumes), and directions are on the conventional cell's three axes.", "known_errors": "Against measurements, the main method's activation energies with equilibrium vacancies, taken at a pure element's chemical potential or midway between the two and not at these records' narrower limits, were 51% off on average (2.25 eV, and at worst 101% too high, for Mo in MoSi₂) for 10 cases in TiC, ZrC, NbC, NiAl, MoSi₂, TiSi₂, CoSi₂ and TiN, and 9 were too high. That misses our mark for the values. The other functionals erred alike. The cell's size and the search's limits explain a part. The rest, which wasn't tested, is probably that real samples are off stoichiometry, and diffuse by clusters of defects or along boundaries. So diffusion in a real film may be many decades faster. The barrier wasn't checked apart from the other terms. In tests, a final mesh 1.6 times as dense moved 9 barriers by 0.01 eV on average (0.4% of their size, and 0.03 eV at most), and 21 vacancies' formation energies by 0.03 eV on average (1.4% of their size, and 0.13 eV at most). Cells of twice the size moved 14 barriers by 0.09 eV on average (3.0% of their size, and 0.39 eV at most), and 12 vacancies' formation energies by 0.07 eV on average (2.3% of their size, and 0.29 eV at most). VASP in our DFT code's place moved 7 barriers by 0.01 eV on average (0.3% of their size, and 0.02 eV at most), and 4 vacancies' formation energies by 0.01 eV on average (0.3% of their size, and 0.02 eV at most). The search can miss a lower path or form. Of 53 routes that a test searched again, twice as hard and with other potentials, 4 ended with a saddle or a resting form over 0.1 eV lower, and 2 with one that much higher, by up to 23% of the barrier. Binding energies are less sure in proportion. The denser mesh moved 7 of them by 0.03 eV on average (9% of their size, and 0.06 eV at most), and the larger cells moved 10 by 0.04 eV (10%, and 0.14 eV at most).", "doubts": ["Some of these results are doubtful; see the notes after them."], "host": {"name": "RhSi", "structure": "MnP type", "space_group": "Pnma (62)", "r²SCAN lattice constants, Å": [5.545, 3.092, 6.376], "r²SCAN bulk modulus, GPa": 218, "supercell": "96 sites, at least 11.26 Å from their images", "formation energy, eV per atom": {"r²SCAN": -0.85, "PBEsol": -0.88, "RPBE": -0.79, "optB86b-vdW": -0.78}, "r²SCAN mean Bader charges, e": {"Rh": -0.81, "Si": 0.81}, "r²SCAN chemical potentials, in eV from the pure elements'": {"Rh-rich": {"Rh": 0.0, "Si": -1.69}, "Si-rich": {"Rh": -1.69, "Si": 0.0}}}, "values": {"migration barrier, eV": {"r²SCAN": 2.88, "PBEsol": 3.05, "RPBE": 2.74, "optB86b-vdW": 2.95}, "vacancy's formation energy, eV": {"against pure Rh": {"r²SCAN": 2.96, "PBEsol": 2.87, "RPBE": 2.72, "optB86b-vdW": 2.73}, "Rh-rich": {"r²SCAN": 2.96, "PBEsol": 2.87, "RPBE": 2.72, "optB86b-vdW": 2.73}, "Si-rich": {"r²SCAN": 1.27, "PBEsol": 1.1, "RPBE": 1.14, "optB86b-vdW": 1.16}}, "activation energy with equilibrium vacancies, eV": {"Rh-rich": {"r²SCAN": 5.53, "PBEsol": 5.62, "RPBE": 5.18, "optB86b-vdW": 5.4}, "Si-rich": {"r²SCAN": 3.84, "PBEsol": 3.85, "RPBE": 3.6, "optB86b-vdW": 3.83}}, "binding energy of the lowest pair, eV": {"r²SCAN": 0.31, "PBEsol": 0.31, "RPBE": 0.28, "optB86b-vdW": 0.29}, "activation energy at a fixed concentration of vacancies, eV": {"r²SCAN": 2.57, "PBEsol": 2.75, "RPBE": 2.46, "optB86b-vdW": 2.66}, "r²SCAN binding energy of a pair 4.48 Å apart, partly with the quicker settings, eV": 0.2, "the path's highest hop that moves the guest": {"in which": "the guest moves 4.12 Å", "its top over the lowest pair, eV": {"r²SCAN": 2.82, "PBEsol": 3.19, "RPBE": 2.74, "optB86b-vdW": 3.07}}, "directions": "That barrier is for travel along [0 1 0] or any equivalent. A vacancy that goes further than 5.2 Å from the guest wasn't tried, and might open more directions at that barrier.", "migration barrier within the (0 0 1) plane or any equivalent (an upper bound), eV": {"r²SCAN": 3.08, "PBEsol": 3.05, "RPBE": 2.77, "optB86b-vdW": 2.95}, "migration barrier in all three dimensions (an upper bound), eV": {"r²SCAN": 3.33, "PBEsol": 3.26, "RPBE": 3.0, "optB86b-vdW": 3.08}, "agreement": "r²SCAN, PBEsol, RPBE and optB86b-vdW put the migration barrier from 2.74 to 3.05 eV, a spread of 11% of r²SCAN's value."}, "rates": {"about": "Each is log₁₀ of a rate in s⁻¹, as ν exp(−E/kT) with that functional's energy. ν is 3.5 THz, the frequency in a sine-shaped well of the limiting hop's r²SCAN height, length and mass. That leaves out the entropy and the number of equivalent hops, which can add two or more decades, and an error of 0.1 eV is 0.75 decades at 400 °C.", "one pair's passages over the highest saddle": {"100 °C": {"r²SCAN": -26.3, "PBEsol": -28.7, "RPBE": -24.4, "optB86b-vdW": -27.4}, "400 °C": {"r²SCAN": -9.0, "PBEsol": -10.3, "RPBE": -8.0, "optB86b-vdW": -9.6}, "800 °C": {"r²SCAN": -1.0, "PBEsol": -1.8, "RPBE": -0.3, "optB86b-vdW": -1.3}}}, "the lowest form, in r²SCAN": {"form": "The guest is on a site of Rh, 0.07 Å from its centre. Empty site: Rh (4.1 Å from the guest).", "guest's nearest atoms' distances, Å": {"Si": [2.5, 2.52, 2.58, 2.59, 2.6, 2.6], "Rh": [2.66, 2.87, 2.92, 2.92, 3.06, 3.1]}, "guest's Bader charge, e": 1.4, "guest's Bader volume, Å³": 9.5, "guest's moment, μB": 0.0, "relaxation volume, Å³": -0.2, "atoms around the guest (x y z from it, Å)": "Si -1.14 1.52 1.62; Si -1.11 -1.58 1.62; Si -1.93 -0.01 -1.72; Si 0.88 0.06 2.44; Si 1.76 1.66 -0.95; Si 1.75 -1.67 -0.95; Rh 2.60 -0.01 0.57; Rh -2.81 0.01 0.60; Rh -0.09 1.49 -2.51; Rh -0.09 -1.49 -2.51; Rh -0.05 3.05 0.07; Rh -0.05 -3.10 0.04"}, "the highest saddle, in r²SCAN": {"on a hop in which": "an atom of Rh moves 3.14 Å", "that atom's nearest atoms' distances, Å": {"Si": [2.2, 2.34, 2.44, 2.44], "Rh": [2.66]}, "guest's nearest atoms' distances, Å": {"Si": [2.48, 2.54, 2.54, 2.54, 2.61, 2.61], "Rh": [2.62, 2.85, 2.87, 2.87, 3.08, 3.08]}, "guest's Bader charge, e": 1.42, "guest's Bader volume, Å³": 9.3, "guest's moment, μB": 0.0, "relaxation volume, Å³": 6.6, "atoms around the guest (x y z from it, Å)": "Si 0.80 0.00 2.35; Si -1.06 -1.55 1.70; Si -1.06 1.55 1.70; Si -1.95 0.00 -1.64; Si 1.76 1.69 -0.92; Si 1.76 -1.69 -0.92; Rh 2.58 0.00 0.49; Rh -2.76 0.00 0.70; Rh -0.10 1.52 -2.43; Rh -0.10 -1.52 -2.43; Rh -0.02 3.08 0.12; Rh -0.02 -3.08 0.12"}, "path": {"about": "Energies here are r²SCAN's with the quicker settings, over form A, which is the lowest with the final ones. These hops can be repeated without end, and each round advances the guest by 1.55 Å along [0 1 0] on average.", "forms": {"A": {"energy, eV": 0.0, "form": "The guest is on a site of Rh, 0.07 Å from its centre. Empty site: Rh (4.1 Å from the guest)."}, "B": {"energy, eV": 0.26, "form": "The guest is on a site of Rh, 0.1 Å from its centre. Empty site: Rh (4.5 Å from the guest)."}}, "hops": [{"from": "A", "to": "A", "in which": "the guest moves 4.12 Å", "top, eV": 2.86}, {"from": "A", "to": "B", "in which": "an atom of Rh moves 2.75 Å", "top, eV": 2.83}, {"from": "B", "to": "B", "in which": "an atom of Rh moves 3.14 Å", "top, eV": 2.87}, {"from": "B", "to": "A", "in which": "an atom of Rh moves 2.75 Å", "top, eV": 2.83}]}, "notes_on_the_results": {"doubts": ["A host atom's hop limits the path, and atoms can take wrong sites well under its top. Cycles with two host atoms on wrong sites weren't tried, so the barrier is an upper bound."]}, "run_times": ["r²SCAN relaxation of the perfect supercell, in our DFT code (96 atoms): 36 s on 16 vCPUs (AMD EPYC).", "r²SCAN single points at the full cutoff, on the fine mesh with a search for lower electronic states, and on the coarse mesh, in our DFT code, 12 runs (95 to 96 atoms): 25 to 65 s each on one H100.", "single points in PBEsol, RPBE, optB86b-vdW, in our DFT code, 4 runs (95 to 96 atoms): 8 to 63 s each on one H100.", "relaxations of a reference crystal or molecule in each functional, in our DFT code, 8 runs (1 to 8 atoms): 6 to 69 s each on 8 vCPUs (AMD EPYC).", "a search for forms and paths with the learned potential PET-OMat-S 1.0, which only proposes structures (95 atoms): 1,118 s on 8 vCPUs (AMD EPYC).", "a stretch of the search for the lowest path, which is many r²SCAN relaxations and elastic bands, in our DFT code (95 atoms): 675 s on one H100.", "a search for single sites' forms with the learned potential PET-OMat-S 1.0, which only proposes structures, 2 runs (95 to 96 atoms): 42 to 259 s each on 4 vCPUs (AMD EPYC, Intel Xeon).", "r²SCAN relaxations of one site, in our DFT code, 2 runs (95 to 96 atoms): 76 to 147 s each on 8 vCPUs (AMD EPYC, Intel Xeon 6975P-C)."]}